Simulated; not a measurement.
{"title": "A matched pair for the selective deposition of Mo: Mo(NtBu)₂(NMe₂)₂, with no inhibitor, on Mo(110) and on AlN", "precursor": "Mo(NtBu)₂(NMe₂)₂ [bis(tert-butylimido)bis(dimethylamido)molybdenum]", "co-reactant": "H₂ [hydrogen]", "series": ["Selective deposition: each precursor, with no inhibitor, on two surfaces. The first is bare Mo(110), and the second is AlN(0001), with NH₂ on three in four of the top Al atoms and NH₃ on the rest", "Selective deposition: Mo(NtBu)₂(NMe₂)₂ [bis(tert-butylimido)bis(dimethylamido)molybdenum], with no inhibitor, on two surfaces. The first is bare Mo(110), and the second is each member in turn"], "method": "Plane-wave PAW DFT, on periodic slabs. Learned potentials quenched any glass and proposed the poses and paths, and r²SCAN+rVV10 refined the lowest, so it gives the structures, bond lengths and charges. The other functionals' energies are single points on those structures, with hybrids only where the slab has a gap. A lower pose or path may exist, and only a few sorts of first reaction were searched.", "known_errors": "Such calculations failed our test of whether they predict a measured selectivity. A kinetic rule, which we fixed beforehand, turned their energies into a call of growth on one surface, on the other, or with no selectivity. It was right for 22 of 50 published cases (44%), where always saying “no selectivity” is right for 25. Of the 25 selective cases it got 6 and had 3 backwards, and it called 9 of the other 25 selective. Where all the functionals agreed it was right for 19 of 38. On 24 further cases it got 11, as does that same guess. This tests the slabs, the energies and that rule together, and says nothing of any one energy's accuracy. The simpler comparisons of rates that are given here weren't tested themselves, and neither they nor the methods' agreement should be read as a forecast of whether or where a film grows. Each surface is one small, ideal patch, which is taken to stay as it is. A rate is that of the most reactive site that was found, however scarce, so a face with few such sites can seem as reactive as one with many. Steps, grain boundaries, dirt, later reactions, the precursor's decomposition in the gas and the growth of nuclei are left out, so a ratio of first steps' rates isn't a film's selectivity. This method's transition states missed our check against measurements: r²SCAN+rVV10 put 18 of 19, mostly of small molecules on silicon and metals, lower against the gas than experiments do, and was off by 0.38 eV on average (76% of their mean size, or 3.7 decades in a rate at 250 °C), and rev-vdW-DF2 by 0.30 eV (59%). A second check judged r²SCAN+rVV10's mean errors by pass marks that we fixed beforehand. Its measurements are mostly of small molecules, and its desorptions mostly of weakly bound ones, near 200 K. The 55 free-energy barriers to desorption from metals were 22% off, mostly too high, which passes, but is no better than guessing one value for all (rev-vdW-DF2 was 30% off, mostly too low, and misses). Without Au and Ag r²SCAN+rVV10's error is 32%, which would miss. The 31 on bare oxides and graphite were 18% off, which passes (rev-vdW-DF2 was 29% off, and misses). The 20 prefactors of desorption were 1.5 decades off, mostly too high, which only just passes, but is no better than guessing one value for all. The 16 free-energy barriers to a first reaction on metals were 26% off, mostly too low, which misses (rev-vdW-DF2 was 26% off, mostly too low, and misses). The 14 free-energy barriers to a layer's decomposition on metals were 51% off, mostly too high, which misses, and is no better than guessing one value for all (rev-vdW-DF2 was 50% off, and misses). The worst was four times too high, in a perfect layer that left its fragments no free site, and 3 more layers gave no value. The 10 chances that a precursor reacts at a collision were 4.2 decades off, too high in 8, which misses, and is no better than guessing one value for all (rev-vdW-DF2 was 4.0 decades off, too high in 8, and misses). About half of those references are our estimates from the dose that saturates a face, whereas the calculation is for its best site. The 12 chances that H₂ or CH₄ reacts at a collision with a metal were 1.6 decades off, too high in 12, which passes (rev-vdW-DF2 was 1.0 decades off, too high in 10, and passes). The 43 full layers' densities were 27% off, which misses. On metals the outcome was right for 42 of 43 molecules that react on heating, and 18 of 27 that leave whole, which misses. Another 5 of its slowest cases hadn't ended. No rate was checked for a precursor of Mo, Ru or Hf, on a native oxide, or for any precursor on a layer.", "definitions": "Energies are electronic ones, in eV, with no zero-point term. A binding energy, a top and a reaction energy count from the surface and the molecule apart, and are negative where they lie lower. A reaction's top is its highest saddle, or what stands in for one, and its products may lie higher still. Its barrier is that top above the whole molecule's bound state, as it's given. No barrier was searched between that state and the gas or a path's start, so the desorption barrier is taken as the binding's size. A reaction's values are those of the site where its path was followed, and its product may lie lower at another. A table of the fastest reaction's rates takes each method's own fastest at each temperature. A star marks what is bound to the surface, and ·H a molecule or ligand that has taken up a hydrogen.", "rates": {"about": "Rates are by transition-state theory, from each named method's energies on r²SCAN+rVV10's structures, with a value for each temperature. The spread is the range of the methods' logarithms. rev-vdW-DF2 and optB88-vdW are close kin, so their agreement shows little. Gases are ideal, with their translation, rigid rotation, symmetry number and spin. Calculated vibrations are r²SCAN+rVV10's harmonic ones, of the whole molecule and of the surface's light atoms that it engages. A small imaginary one counts as real, and any under 50 cm⁻¹ is raised to that. Estimated vibrations come from a rule of ours, which turns a gas's rigid motions into soft vibrations and is fitted to calculated ones, so their prefactors are only typical ones. On 919 calculated states, most of them outside that fit, it misses the free energy's thermal part by 12% on average (about 13-fold in a rate at 280 °C), and by far more with bulky ligands, so it's shifted to match a like calculated state where there is one. Where H₂ meets a precursor's fragment, the estimate for a top or an added product is instead the median of the like calculated ones, which misses those by 7% on average. Every site is taken to cover 0.2 nm², to match the calculated one, to ignore its neighbours and to trap each molecule that strikes it while it's empty. Desorption follows from that by detailed balance. “At once” marks a constant over kT/h, about 10¹³ s⁻¹, where this theory fails and no spread is given. A reaction's rate is how fast an unreacted site is converted for good, if that were its only reaction. A product can fall back until its by-product leaves, or until a further step uses it up, which is assumed to take a second. Only the time that a site spends unreacted is counted, so a rate can exceed that step's. An H atom that splits off an arriving molecule on a metal is assumed not to return. The rate includes the wait for a molecule, so it can't exceed the collisions, and methods that all reach that limit may still differ on the barrier. Tunnelling, other conformers and a weakly bound molecule's free gliding are left out, so the spread isn't the whole error. These are single steps on an ideal face, and not rates of growth.", "celsius": [150, 250, 350], "pressures_Pa": {"precursor": 10, "co-reactant": 100}}, "surfaces": {"Mo(110)": {"is": "bare Mo(110)", "work_function_eV": {"r²SCAN+rVV10": 4.75}}, "AlN": {"is": "AlN(0001), with NH₂ on three in four of the top Al atoms and NH₃ on the rest", "note": "The slab is undoped, so the field of the crystal's spontaneous polarisation isn't screened by carriers. Its lowest empty level lies at its back, which narrows its gap and can take an adsorbate's electron.", "slab's_band_edges_from_the_vacuum_eV": {"r²SCAN+rVV10": {"highest_filled": -5.23, "lowest_empty": -2.34}, "HSE06-D3(BJ)": {"highest_filled": -5.87, "lowest_empty": -2.4}}}}, "precursor_on_the_clean_surfaces": {"Mo(110)": {"cell": "1.54 nm², 88 atoms before the gas, 3×3 k-points and 510 eV", "whole_molecule": {"held_by": "4 bonds between its N and the face's Mo and 4 bonds between its Mo and the face's Mo", "shortest_distances_Å": {"its N to the face's Mo": 1.97, "its Mo to the face's Mo": 2.65}, "its_most_stretched_bond": "Mo–N, by 18%", "bader_charge_of_the_bound_molecule_e": -1.7, "binding_energy_eV": {"r²SCAN+rVV10": -5.3, "rev-vdW-DF2": -4.66, "optB88-vdW": -4.65, "spread": "0.65 eV (12%)"}, "vibrations": "calculated", "desorption": {"log10_prefactor_per_second_at_250_C": 24.0, "log10_rate_constant_per_second": {"r²SCAN+rVV10": [-39.7, -27.5, -19.2], "rev-vdW-DF2": [-32.1, -21.3, -14.1], "optB88-vdW": [-31.9, -21.2, -14.0], "spread": [7.8, 6.3, 5.2]}}}, "fastest_reaction_by_r²SCAN+rVV10_at_250_C": {"equation": "Mo(NtBu)₂(NMe₂)₂ → Mo(NtBu)(NMe₂)₂* + NtBu*", "sort": "scission of its Mo–NtBu bond", "lengths_at_its_top_Å": {"Mo–N, parting": 3.67}, "bader_charge_of_the_gas's_atoms_at_its_end_e": -1.91, "barrier_eV": {"r²SCAN+rVV10": 0.47, "rev-vdW-DF2": 0.46, "optB88-vdW": 0.43, "spread": "0.04 eV (9%)"}, "reaction_energy_eV": {"r²SCAN+rVV10": -6.19, "rev-vdW-DF2": -5.48, "optB88-vdW": -5.5, "spread": "0.71 eV (11%)"}, "vibrations": "calculated", "log10_prefactor_per_second_at_250_C": 13.8}, "log10_rate_of_the_fastest_reaction_per_site_per_second": {"r²SCAN+rVV10": [4.2, 4.1, 4.1], "rev-vdW-DF2": [4.2, 4.1, 4.1], "optB88-vdW": [4.2, 4.1, 4.1], "spread": [0.0, 0.0, 0.0]}, "other_reactions": [{"equation": "Mo(NtBu)₂(NMe₂)₂ → Mo(NtBu)₂(NMe₂)* + NMe₂*", "doubts": ["Some of these results are doubtful; see the notes after them."], "r²SCAN+rVV10": {"reaction_energy_eV": -5.79}, "notes_on_the_results": {"doubts": ["Its reaction energy is that of a lower form of the product, to which no way was calculated."]}}, {"equation": "Mo(NtBu)₂(NMe₂)₂ → C₁₂H₂₉MoN₄* + H*, by C–H scission", "doubts": ["Some of these results are doubtful; see the notes after them."], "r²SCAN+rVV10": {"reaction_energy_eV": -6.25}, "notes_on_the_results": {"doubts": ["Another proposed path, which might be lower, came to nothing in DFT.", "Its reaction energy is that of a lower form of the product, to which no way was calculated."]}}]}, "AlN": {"cell": "1.00 nm², 144 atoms before the gas, 1×1 k-points and 510 eV", "doubts": ["Some of these results are doubtful; see the notes after them."], "whole_molecule": {"held_by": "no bond or hydrogen bond, going by distances", "shortest_distances_Å": {"its H to the face's H": 2.16}, "bader_charge_of_the_bound_molecule_e": -0.01, "binding_energy_eV": {"r²SCAN+rVV10": -0.97, "rev-vdW-DF2": -0.86, "optB88-vdW": -1.28, "HSE06-D3(BJ)": -1.03, "ωB97M-V": -1.08, "spread": "0.42 eV (43%)"}, "vibrations": "calculated", "desorption": {"log10_prefactor_per_second_at_250_C": 18.9, "log10_rate_constant_per_second": {"r²SCAN+rVV10": [8.5, 10.5, 11.8], "rev-vdW-DF2": [9.7, 11.5, 12.7], "optB88-vdW": [4.8, 7.5, 9.3], "HSE06-D3(BJ)": [7.8, 10.0, 11.4], "ωB97M-V": [7.2, 9.4, 10.9], "spread": [4.9, 4.0, 3.4]}}}, "fastest_reaction_by_r²SCAN+rVV10_at_250_C": {"equation": "N–H* + Mo(NtBu)₂(NMe₂)₂ → N–Mo(NtBu)₂(NMe₂)* + HNMe₂", "doubts": ["Some of these results are doubtful; see the notes after them."], "sort": "exchange of its NMe₂ with the face's N–H", "lengths_at_its_top_Å": {"N–H, parting": 1.39, "H–N, forming": 1.21, "Mo–N, forming": 2.54}, "barrier_eV": {"r²SCAN+rVV10": 1.21, "rev-vdW-DF2": 1.35, "optB88-vdW": 1.35, "HSE06-D3(BJ)": 1.3, "ωB97M-V": 1.25, "spread": "0.14 eV (12%)"}, "reaction_energy_with_the_by_product_in_the_gas_eV": {"r²SCAN+rVV10": -0.57, "rev-vdW-DF2": -0.41, "optB88-vdW": -0.76, "HSE06-D3(BJ)": -0.74, "ωB97M-V": -0.76, "spread": "0.35 eV (61%)"}, "desorption_barrier_of_the_by_product_eV": "The products lie under 0.1 eV higher apart than where the path ended, which may be a strained state.", "vibrations": "calculated", "log10_prefactor_per_second_at_250_C": 8.9, "notes_on_the_results": {"doubts": ["Another proposed path, which might be lower, came to nothing in DFT."]}}, "log10_rate_of_the_fastest_reaction_per_site_per_second": {"r²SCAN+rVV10": [-9.7, -8.9, -8.4], "rev-vdW-DF2": [-12.5, -11.2, -10.3], "optB88-vdW": [-7.5, -7.0, -6.8], "HSE06-D3(BJ)": [-9.9, -9.1, -8.5], "ωB97M-V": [-8.3, -7.9, -7.6], "spread": [5.0, 4.2, 3.5]}, "other_reactions": [{"equation": "N–H* + Mo(NtBu)₂(NMe₂)₂ → N–Mo(NtBu)(NHtBu)(NMe₂)₂*", "doubts": ["Some of these results are doubtful; see the notes after them."], "r²SCAN+rVV10": {"reaction_energy_eV": 0.62}, "notes_on_the_results": {"doubts": ["At 250 °C its product mostly falls back.", "Another proposed path, which might be lower, came to nothing in DFT.", "Its saddle is very loose, or another motion's.", "On its path the molecule comes near its periodic image, so the values include that contact.", "Its reaction energy is that of a lower form of the product, to which no way was calculated."]}}], "notes_on_the_results": {"doubts": ["The bound molecule comes within 2.5 Å of its periodic image, so its energy includes that contact."]}}}, "co_reactant_on_the_clean_surface": {"Mo(110)": {"cell": "1.12 nm², 64 atoms before the gas, 3×3 k-points and 510 eV", "whole_molecule": {"held_by": "2 bonds between its H and the face's Mo", "shortest_distances_Å": {"its H to the face's Mo": 1.88}, "its_most_stretched_bond": "H–H, by 17%", "bader_charge_of_the_bound_molecule_e": -0.17, "binding_energy_eV": {"r²SCAN+rVV10": -0.5, "rev-vdW-DF2": -0.4, "optB88-vdW": -0.35, "spread": "0.15 eV (30%)"}, "vibrations": "calculated", "desorption": {"log10_prefactor_per_second_at_250_C": 14.5, "log10_rate_constant_per_second": {"r²SCAN+rVV10": [9.2, 10.2, 10.9], "rev-vdW-DF2": [10.3, 11.1, 11.7], "optB88-vdW": [10.9, 11.6, 12.1], "spread": [1.7, 1.4, 1.2]}}}, "fastest_reaction_by_r²SCAN+rVV10_at_250_C": {"equation": "H₂ → H* + H*", "sort": "scission of its H–H bond", "lengths_at_its_top_Å": {"H–H, parting": 1.06}, "bader_charge_of_the_gas's_atoms_at_its_end_e": -0.98, "barrier_eV": {"r²SCAN+rVV10": 0.05, "rev-vdW-DF2": 0.07, "optB88-vdW": 0.08, "spread": "0.03 eV"}, "top_eV": {"r²SCAN+rVV10": -0.45, "rev-vdW-DF2": -0.34, "optB88-vdW": -0.27, "spread": "0.18 eV (40%)"}, "reaction_energy_eV": {"r²SCAN+rVV10": -1.62, "rev-vdW-DF2": -1.41, "optB88-vdW": -1.33, "spread": "0.29 eV (18%)"}, "vibrations": "calculated"}, "log10_rate_of_the_fastest_reaction_per_site_per_second": {"r²SCAN+rVV10": [6.3, 6.2, 6.2], "rev-vdW-DF2": [6.3, 6.2, 6.1], "optB88-vdW": [6.2, 6.2, 6.1], "spread": [0.1, 0.0, 0.1]}}}, "co_reactant_on_what_the_precursor_leaves_at_250_C": {"AlN": {"the_fragment": "It's the product of N–H* + Mo(NtBu)₂(NMe₂)₂ → N–Mo(NtBu)₂(NMe₂)* + HNMe₂. The fragment is taken as given. By r²SCAN+rVV10 at 250 °C and 10 Pa it forms at 10^-8.9 s⁻¹ for each site. That first reaction has doubts of its own. An atom that is called the face's may be the fragment's.", "cell": "1.00 nm², 181 atoms before the gas, 1×1 k-points and 510 eV", "doubts": ["Some of these results are doubtful; see the notes after them."], "whole_molecule": {"held_by": "no bond or hydrogen bond, going by distances", "shortest_distances_Å": {"its H to the face's H": 2.49}, "bader_charge_of_the_bound_molecule_e": 0.0, "binding_energy_eV": {"r²SCAN+rVV10": -0.1, "rev-vdW-DF2": -0.09, "optB88-vdW": -0.13, "HSE06-D3(BJ)": -0.12, "ωB97M-V": -0.14, "spread": "0.05 eV (50%)"}, "vibrations": "calculated", "desorption": {"log10_prefactor_per_second_at_250_C": 11.7, "log10_rate_constant_per_second": {"r²SCAN+rVV10": [11.6, 11.6, 11.6], "rev-vdW-DF2": [11.7, 11.7, 11.7], "optB88-vdW": [11.3, 11.4, 11.4], "HSE06-D3(BJ)": [11.4, 11.5, 11.5], "ωB97M-V": [11.2, 11.3, 11.4], "spread": [0.5, 0.4, 0.3]}}}, "fastest_reaction_by_r²SCAN+rVV10_at_250_C": {"equation": "Mo(NtBu)₂(NMe₂)* + H₂ → MoH(NtBu)₂* + HNMe₂", "sort": "transfer of its hydrogen to the fragment's NMe₂", "lengths_at_its_top_Å": {"H–H, parting": 0.97, "H–N, forming": 1.37, "Mo–H, forming": 1.97}, "barrier_eV": {"r²SCAN+rVV10": 1.7, "rev-vdW-DF2": 1.72, "optB88-vdW": 1.79, "HSE06-D3(BJ)": 1.78, "ωB97M-V": 1.9, "spread": "0.20 eV (12%)"}, "top_eV": {"r²SCAN+rVV10": 1.6, "rev-vdW-DF2": 1.63, "optB88-vdW": 1.66, "HSE06-D3(BJ)": 1.66, "ωB97M-V": 1.77, "spread": "0.17 eV (11%)"}, "reaction_energy_with_the_by_product_in_the_gas_eV": {"r²SCAN+rVV10": 0.77, "rev-vdW-DF2": 0.75, "optB88-vdW": 0.91, "HSE06-D3(BJ)": 0.6, "ωB97M-V": 0.62, "spread": "0.31 eV (40%)"}, "desorption_barrier_of_the_by_product_eV": {"r²SCAN+rVV10": 0.46, "rev-vdW-DF2": 0.4, "optB88-vdW": 0.58, "HSE06-D3(BJ)": 0.43, "ωB97M-V": 0.53, "spread": "0.18 eV (39%)"}, "vibrations": "calculated", "log10_prefactor_per_second_at_250_C": 9.3}, "log10_rate_of_the_fastest_reaction_per_site_per_second": {"r²SCAN+rVV10": [-16.0, -12.3, -9.7], "rev-vdW-DF2": [-16.4, -12.5, -10.0], "optB88-vdW": [-16.7, -12.9, -10.2], "HSE06-D3(BJ)": [-16.7, -12.8, -10.2], "ωB97M-V": [-18.0, -13.9, -11.1], "spread": [2.0, 1.6, 1.4]}, "other_reactions": [{"equation": "Mo(NtBu)₂(NMe₂)* + H₂ → MoH(NtBu)(NHtBu)(NMe₂)*", "r²SCAN+rVV10": {"top_eV": 1.7, "reaction_energy_eV": 0.6}, "notes_on_the_results": {"doubts": ["At 250 °C its product mostly falls back."]}}], "notes_on_the_results": {"doubts": ["D3's coefficients for Mo switch near these structures, by a step of about 0.14 eV for each such atom, so HSE06-D3(BJ)'s values are less sure."]}}}, "comparison": {"about": "These are calculated steps on ideal slabs, and no forecast of whether or where a film grows, even where the methods agree. A rule that we built on such steps called 22 of 50 published cases of selective deposition rightly (44%), where always saying “no selectivity” gets 25. What follows comes from the same states as the rates above. The precursor's uptake is how often an empty site gains it for at least a second. Where the bound molecule stays that long, every collision is assumed to count, less any that a calculated saddle before that state turns back. Otherwise it's the collisions times the chance of its likeliest reaction that leaves its central atom there. It has a range where a product can fall back or carry that atom off, or where the whole molecule, if it ignored its neighbours, would fill most sites but leaves within a second, as the further step that uses that state up takes a second or no time. Where r²SCAN+rVV10 has a by-product leave within that second, its calculated exit is the further step, and gives no range.", "log10_of_the_precursor's_uptake_on_Mo(110)_over_that_on_AlN": {"r²SCAN+rVV10": [13.9, 13.1, 12.5], "rev-vdW-DF2": [16.7, 15.3, 14.3], "optB88-vdW": [11.5, 11.2, 10.9], "spread": [5.2, 4.1, 3.4]}, "at_250_C": "By r²SCAN+rVV10, on Mo(110) the precursor binds by 5.3 eV and stays, and is assumed to be taken up at every collision, which is an upper limit, as any barrier on its way in is left out. On AlN the precursor is taken up by reacting (N–H* + Mo(NtBu)₂(NMe₂)₂ → N–Mo(NtBu)₂(NMe₂)* + HNMe₂), at about 10^-9 s⁻¹. On AlN that reaction may have an easier way than the one that is given, so the rate may be too low. Its calculated uptake is at least tenfold faster on Mo(110) by all 3 methods."}, "run_times": {"about": "Measured hours of all the calculations that this pair draws on, most of which other records share. A card is a GPU.", "programs": ["dft", "dft", "PET-MAD-S 1.6.0", "simple-dftd3 1.7"], "r²SCAN+rVV10": {"core_hours": 1744.74, "card_hours": 0.09}, "rev-vdW-DF2": {"core_hours": 85.51}, "optB88-vdW": {"core_hours": 84.68}, "HSE06-D3(BJ)": {"core_hours": 21.18, "card_hours": 0.01}, "ωB97M-V": {"core_hours": 72.19, "card_hours": 0.01}, "searches, and other runs": {"core_hours": 395.97, "card_hours": 0.14}}}